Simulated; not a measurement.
{"formula": "La2Au4InGa3", "space_group": "P-4m2", "property": "Bader charges", "method": {"name": "r²SCAN, with Bader's analysis of the density", "program": "our DFT code", "known_error": "In our tests on over 100 crystals, our DFT code's and VASP's mean charges of an element differed by 0.01 e in the median, and by about 0.3 e at most, in perchlorates, where our DFT code's match a calculation with all the electrons."}, "notes": ["Sites are numbered by element in the order of the structure's list, and are given only where an element's atoms differ by 0.05 e or more.", "A Bader charge is not an oxidation state: in a salt it's usually smaller, and in an alloy it also counts how the atoms share the space.", "Our own script averages the atoms' charges, and gives any maximum of the density on a bond between two like atoms of a non-metal or metalloid to those atoms.", "Electrons between the atoms, as in an electride, count as an atom's unless the density has a maximum there.", "The values leave out spin–orbit coupling."], "values": {"mean_charges_e": {"La": 1.66, "Au": -1.13, "In": 0.39, "Ga": 0.28}, "charges_of_unlike_sites_e": {"Au1": -0.94, "Au2": -0.94, "Au3": -1.33, "Ga1": 0.2, "Ga2": 0.32}, "mean_basin_volumes_Å3": {"La": 22.8, "Au": 25.6, "In": 19.9, "Ga": 16.2}}, "structure": {"cell": {"a": 4.475, "c": 10.811}, "sites": [["La", "2g", 0, 0.5, 0.2401], ["Au", "1a", 0, 0, 0], ["Au", "1b", 0.5, 0.5, 0], ["Au", "2g", 0, 0.5, 0.6427], ["In", "1c", 0.5, 0.5, 0.5], ["Ga", "1d", 0, 0, 0.5], ["Ga", "2g", 0, 0.5, 0.8749]], "relaxed_in": "r²SCAN", "starting_structure": "a calculated one from the Alexandria database"}, "ground_state": {"method": "r²SCAN", "program": "our DFT code", "energy_above_hull_meV_per_atom": 6, "magnetic_order": "none"}, "run_times": {"this_property": ["Our DFT code, r²SCAN single point with Bader charges (10 atoms, 384 k-points): 43 s on 4 vCPUs (AMD EPYC)."]}}